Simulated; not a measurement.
{"series": "Responses to fields and strains: ZrO2 with n Al on cation sites and n F on anion sites, in a cell of 32 formula units, stress-free", "what_changes": "the number n", "about": "These values are gathered from the members' own records, and the series may have further members that aren't given here. A pair of members is compared in the methods that have both. The methods disagree on it if two put it in opposite orders, each by more than any stated margin, and it's otherwise too close to tell if one is within that margin. Signs are counted likewise. A percentage is null where the mean size is within the margin. Agreement between methods doesn't show that they're right.", "quantities": [{"quantity": "the polar phase's mean static permittivity", "methods_and_checks": ["DFT, for one domain at 0 K, from structures that the learned potential PET-MAD proposed. Each functional has its own relaxations. Against measurements, the static permittivity of stress-free cells in r²SCAN+rVV10 had errors of −31 to +145% (8 values) in HfO2 and its alloys and −11 to +27% (6 values) in ZrO2 and its alloys."], "members": [{"member": "n = 0 (Zr32O64)", "r²SCAN+rVV10": 25.0, "r²SCAN": 25.8, "PBEsol": 26.4, "LDA": 24.5, "HSE06": 24.8}, {"member": "n = 1 (Zr31AlO63F)", "r²SCAN+rVV10": 24.8, "r²SCAN": 25.6, "PBEsol": 26.1, "LDA": 24.3, "HSE06": 24.7}, {"member": "n = 2 (Zr30Al2O62F2)", "r²SCAN+rVV10": 25.4, "r²SCAN": 26.1, "PBEsol": 26.7, "LDA": 25.5, "HSE06": 25.1}, {"member": "n = 4 (Zr28Al4O60F4)", "note": "In every method the polar cell lies 26 to 39% of the way from the pure phase to the tetragonal phase, so its piezoelectric constants can be far from an undistorted one's. Of two searches for the stress-free polar phase, before any neutral vacancy was added, the less distorted cell was kept, which lay 35% of the way to another phase or variant. The other, at 36%, was 13 meV per formula unit lower in r²SCAN+rVV10. In HSE06 the polar cell would deform if it were wholly free, so its permittivity is only that of a held cell. The polar phase's ions don't respond linearly to fields of ±1 MV/cm in r²SCAN+rVV10, so its linear values may hold only for much smaller ones.", "r²SCAN+rVV10": 31.4, "r²SCAN": 30.4, "PBEsol": 32.0, "LDA": 30.7}]}, {"quantity": "the polar phase's e33, in C/m²", "methods_and_checks": ["DFT, for one domain at 0 K, from structures that the learned potential PET-MAD proposed. Each functional has its own relaxations. Signs are for an axis along the polarisation, as counted from the fluorite structure. This quantity wasn't checked against measurements in HfO2 or ZrO2."], "members": [{"member": "n = 0 (Zr32O64)", "r²SCAN+rVV10": -1.66, "r²SCAN": -1.48, "PBEsol": -1.56, "LDA": -1.78, "HSE06": -1.41}, {"member": "n = 1 (Zr31AlO63F)", "r²SCAN+rVV10": -1.65, "r²SCAN": -1.48, "PBEsol": -1.55, "LDA": -1.77, "HSE06": -1.41}, {"member": "n = 2 (Zr30Al2O62F2)", "r²SCAN+rVV10": -1.76, "r²SCAN": -1.57, "PBEsol": -1.67, "LDA": -1.99, "HSE06": -1.48}, {"member": "n = 4 (Zr28Al4O60F4)", "note": "In every method the polar cell lies 26 to 39% of the way from the pure phase to the tetragonal phase, so its piezoelectric constants can be far from an undistorted one's. Of two searches for the stress-free polar phase, before any neutral vacancy was added, the less distorted cell was kept, which lay 35% of the way to another phase or variant. The other, at 36%, was 13 meV per formula unit lower in r²SCAN+rVV10. In HSE06 the polar cell would deform if it were wholly free. The polar phase's ions don't respond linearly to fields of ±1 MV/cm in r²SCAN+rVV10, so its linear values may hold only for much smaller ones.", "r²SCAN+rVV10": -2.47, "r²SCAN": -2.09, "PBEsol": -2.68, "LDA": -2.79}], "agreement": {"margin": 0.015, "all methods": {"on_each_member's_sign": {"agree": 4, "disagree": 0}, "on_each_pair's_order": {"agree": 5, "disagree": 0, "too_close_to_tell": 1}}, "r²SCAN against r²SCAN+rVV10": {"on_each_member's_sign": {"agree": 4, "disagree": 0}, "on_each_pair's_order": {"agree": 5, "disagree": 0, "too_close_to_tell": 1}, "mean_difference": 0.23, "mean_absolute_difference_as_percent_of_the_mean_size": 12.2, "mean_absolute_difference_in_changes_between_members_as_percent_of_their_mean_size": 25.0}, "PBEsol against r²SCAN+rVV10": {"on_each_member's_sign": {"agree": 4, "disagree": 0}, "on_each_pair's_order": {"agree": 5, "disagree": 0, "too_close_to_tell": 1}, "mean_difference": 0.02, "mean_absolute_difference_as_percent_of_the_mean_size": 6.6, "mean_absolute_difference_in_changes_between_members_as_percent_of_their_mean_size": 36.7}, "LDA against r²SCAN+rVV10": {"on_each_member's_sign": {"agree": 4, "disagree": 0}, "on_each_pair's_order": {"agree": 5, "disagree": 0, "too_close_to_tell": 1}, "mean_difference": -0.198, "mean_absolute_difference_as_percent_of_the_mean_size": 10.5, "mean_absolute_difference_in_changes_between_members_as_percent_of_their_mean_size": 27.7}, "HSE06 against r²SCAN+rVV10": {"on_each_member's_sign": {"agree": 3, "disagree": 0}, "on_each_pair's_order": {"agree": 2, "disagree": 0, "too_close_to_tell": 1}, "mean_difference": 0.257, "mean_absolute_difference_as_percent_of_the_mean_size": 15.2, "mean_absolute_difference_in_changes_between_members_as_percent_of_their_mean_size": 36.4}}}, {"quantity": "the polar phase's d33 with its plane clamped, in pm/V", "methods_and_checks": ["DFT, for one domain at 0 K, from structures that the learned potential PET-MAD proposed. Each functional has its own relaxations. Signs are for an axis along the polarisation, as counted from the fluorite structure. This quantity wasn't checked against measurements in HfO2 or ZrO2."], "members": [{"member": "n = 0 (Zr32O64)", "r²SCAN+rVV10": -4.43, "r²SCAN": -3.9, "PBEsol": -4.29, "LDA": -4.76, "HSE06": -3.56}, {"member": "n = 1 (Zr31AlO63F)", "r²SCAN+rVV10": -4.4, "r²SCAN": -3.91, "PBEsol": -4.28, "LDA": -4.74, "HSE06": -3.59}, {"member": "n = 2 (Zr30Al2O62F2)", "r²SCAN+rVV10": -4.73, "r²SCAN": -4.16, "PBEsol": -4.8, "LDA": -5.73, "HSE06": -3.8}, {"member": "n = 4 (Zr28Al4O60F4)", "note": "In every method the polar cell lies 26 to 39% of the way from the pure phase to the tetragonal phase, so its piezoelectric constants can be far from an undistorted one's. Of two searches for the stress-free polar phase, before any neutral vacancy was added, the less distorted cell was kept, which lay 35% of the way to another phase or variant. The other, at 36%, was 13 meV per formula unit lower in r²SCAN+rVV10. In HSE06 the polar cell would deform if it were wholly free. The polar phase's softest strain has a modulus of 27 GPa in r²SCAN+rVV10, 14 GPa in r²SCAN, 27 GPa in PBEsol and 42 GPa in LDA, so the constants d that involve it are uncertain. The polar phase's ions don't respond linearly to fields of ±1 MV/cm in r²SCAN+rVV10, so its linear values may hold only for much smaller ones.", "r²SCAN+rVV10": -6.86, "r²SCAN": -5.86, "PBEsol": -8.3, "LDA": -7.76}], "agreement": {"margin": 0.05, "all methods": {"on_each_member's_sign": {"agree": 4, "disagree": 0}, "on_each_pair's_order": {"agree": 5, "disagree": 0, "too_close_to_tell": 1}}, "r²SCAN against r²SCAN+rVV10": {"on_each_member's_sign": {"agree": 4, "disagree": 0}, "on_each_pair's_order": {"agree": 5, "disagree": 0, "too_close_to_tell": 1}, "mean_difference": 0.648, "mean_absolute_difference_as_percent_of_the_mean_size": 12.7, "mean_absolute_difference_in_changes_between_members_as_percent_of_their_mean_size": 20.4}, "PBEsol against r²SCAN+rVV10": {"on_each_member's_sign": {"agree": 4, "disagree": 0}, "on_each_pair's_order": {"agree": 5, "disagree": 0, "too_close_to_tell": 1}, "mean_difference": -0.312, "mean_absolute_difference_as_percent_of_the_mean_size": 8.7, "mean_absolute_difference_in_changes_between_members_as_percent_of_their_mean_size": 64.2}, "LDA against r²SCAN+rVV10": {"on_each_member's_sign": {"agree": 4, "disagree": 0}, "on_each_pair's_order": {"agree": 5, "disagree": 0, "too_close_to_tell": 1}, "mean_difference": -0.642, "mean_absolute_difference_as_percent_of_the_mean_size": 12.6, "mean_absolute_difference_in_changes_between_members_as_percent_of_their_mean_size": 33.5}, "HSE06 against r²SCAN+rVV10": {"on_each_member's_sign": {"agree": 3, "disagree": 0}, "on_each_pair's_order": {"agree": 2, "disagree": 0, "too_close_to_tell": 1}, "mean_difference": 0.87, "mean_absolute_difference_as_percent_of_the_mean_size": 19.2, "mean_absolute_difference_in_changes_between_members_as_percent_of_their_mean_size": 36.4}}}, {"quantity": "the tetragonal phase's mean static permittivity", "methods_and_checks": ["DFT, for one domain at 0 K, from structures that the learned potential PET-MAD proposed. Each functional has its own relaxations. Against measurements, the static permittivity of stress-free cells in r²SCAN+rVV10 had errors of −31 to +145% (8 values) in HfO2 and its alloys and −11 to +27% (6 values) in ZrO2 and its alloys."], "members": [{"member": "n = 0 (Zr32O64)", "r²SCAN+rVV10": 48.7, "r²SCAN": 56.8, "PBEsol": 51.5, "LDA": 40.2, "HSE06": 52.3}, {"member": "n = 1 (Zr31AlO63F)", "r²SCAN+rVV10": 45.4, "r²SCAN": 52.2, "PBEsol": 48.1, "LDA": 37.5, "HSE06": 49.0}, {"member": "n = 2 (Zr30Al2O62F2)", "r²SCAN+rVV10": 39.1, "r²SCAN": 42.4, "PBEsol": 41.8, "LDA": 35.7, "HSE06": 40.4}, {"member": "n = 4 (Zr28Al4O60F4)", "note": "In every method the tetragonal cell has distorted with the cell's own period, and only 71 to 75% of the Hf and Zr that could have eight bonds keep them. That can halve its permittivity.", "r²SCAN+rVV10": 35.7, "r²SCAN": 37.7, "PBEsol": 39.2, "LDA": 35.3, "HSE06": 38.6}], "agreement": {"margin": 0.4, "all methods": {"on_each_member's_sign": {"agree": 4, "disagree": 0}, "on_each_pair's_order": {"agree": 5, "disagree": 0, "too_close_to_tell": 1}}, "r²SCAN against r²SCAN+rVV10": {"on_each_member's_sign": {"agree": 4, "disagree": 0}, "on_each_pair's_order": {"agree": 6, "disagree": 0}, "mean_difference": 5.05, "mean_absolute_difference_as_percent_of_the_mean_size": 12.0, "mean_absolute_difference_in_changes_between_members_as_percent_of_their_mean_size": 48.1}, "PBEsol against r²SCAN+rVV10": {"on_each_member's_sign": {"agree": 4, "disagree": 0}, "on_each_pair's_order": {"agree": 6, "disagree": 0}, "mean_difference": 2.92, "mean_absolute_difference_as_percent_of_the_mean_size": 6.9, "mean_absolute_difference_in_changes_between_members_as_percent_of_their_mean_size": 5.5}, "LDA against r²SCAN+rVV10": {"on_each_member's_sign": {"agree": 4, "disagree": 0}, "on_each_pair's_order": {"agree": 5, "disagree": 0, "too_close_to_tell": 1}, "mean_difference": -5.05, "mean_absolute_difference_as_percent_of_the_mean_size": 12.0, "mean_absolute_difference_in_changes_between_members_as_percent_of_their_mean_size": 63.6}, "HSE06 against r²SCAN+rVV10": {"on_each_member's_sign": {"agree": 4, "disagree": 0}, "on_each_pair's_order": {"agree": 6, "disagree": 0}, "mean_difference": 2.85, "mean_absolute_difference_as_percent_of_the_mean_size": 6.7, "mean_absolute_difference_in_changes_between_members_as_percent_of_their_mean_size": 16.8}}}, {"quantity": "the monoclinic phase's mean static permittivity", "methods_and_checks": ["DFT, for one domain at 0 K, from structures that the learned potential PET-MAD proposed. Each functional has its own relaxations. Against measurements, the static permittivity of stress-free cells in r²SCAN+rVV10 had errors of −31 to +145% (8 values) in HfO2 and its alloys and −11 to +27% (6 values) in ZrO2 and its alloys."], "members": [{"member": "n = 0 (Zr32O64)", "r²SCAN+rVV10": 19.8, "r²SCAN": 20.1, "PBEsol": 20.6, "LDA": 19.5, "HSE06": 19.2}, {"member": "n = 1 (Zr31AlO63F)", "r²SCAN+rVV10": 19.4, "r²SCAN": 19.8, "PBEsol": 20.3, "LDA": 19.2, "HSE06": 19.0}, {"member": "n = 2 (Zr30Al2O62F2)", "r²SCAN+rVV10": 19.4, "r²SCAN": 20.1, "PBEsol": 20.3, "LDA": 19.1, "HSE06": 19.3}, {"member": "n = 4 (Zr28Al4O60F4)", "r²SCAN+rVV10": 18.7, "r²SCAN": 19.1, "PBEsol": 19.5, "LDA": 18.4, "HSE06": 18.6}], "agreement": {"margin": 0.2, "all methods": {"on_each_member's_sign": {"agree": 4, "disagree": 0}, "on_each_pair's_order": {"agree": 3, "disagree": 0, "too_close_to_tell": 3}}, "r²SCAN against r²SCAN+rVV10": {"on_each_member's_sign": {"agree": 4, "disagree": 0}, "on_each_pair's_order": {"agree": 4, "disagree": 0, "too_close_to_tell": 2}, "mean_difference": 0.45, "mean_absolute_difference_as_percent_of_the_mean_size": 2.3, "mean_absolute_difference_in_changes_between_members_as_percent_of_their_mean_size": 36.4}, "PBEsol against r²SCAN+rVV10": {"on_each_member's_sign": {"agree": 4, "disagree": 0}, "on_each_pair's_order": {"agree": 5, "disagree": 0, "too_close_to_tell": 1}, "mean_difference": 0.85, "mean_absolute_difference_as_percent_of_the_mean_size": 4.4, "mean_absolute_difference_in_changes_between_members_as_percent_of_their_mean_size": 12.1}, "LDA against r²SCAN+rVV10": {"on_each_member's_sign": {"agree": 4, "disagree": 0}, "on_each_pair's_order": {"agree": 5, "disagree": 0, "too_close_to_tell": 1}, "mean_difference": -0.275, "mean_absolute_difference_as_percent_of_the_mean_size": 1.4, "mean_absolute_difference_in_changes_between_members_as_percent_of_their_mean_size": 9.1}, "HSE06 against r²SCAN+rVV10": {"on_each_member's_sign": {"agree": 4, "disagree": 0}, "on_each_pair's_order": {"agree": 3, "disagree": 0, "too_close_to_tell": 3}, "mean_difference": -0.3, "mean_absolute_difference_as_percent_of_the_mean_size": 1.6, "mean_absolute_difference_in_changes_between_members_as_percent_of_their_mean_size": 54.5}}}]}